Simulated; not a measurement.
{"formula": "SnTe", "space_group": "Fm-3m", "property": "the optical frequencies, with the atoms that move in each", "method": {"name": "lattice dynamics at Γ, starting from the crystal as relaxed in r²SCAN+rVV10", "program": "our DFT code", "run_in": "r²SCAN+rVV10", "as_run": ["Our DFT code calculated the vibrations at Γ from displacements in r²SCAN+rVV10, for the relaxed crystal."], "by_quantity": ["highest phonon at Γ without LO–TO splitting: r²SCAN+rVV10; negative for an imaginary frequency, so the structure is unstable in this method"], "in_general": "The harmonic frequencies at the zone centre of the primitive cell are calculated in the ground state's own method and magnetic order, for a metal or an insulator. They leave out the longitudinal shift, anharmonicity and the rest of the zone, so they can't show that a crystal is stable. Against 15 or more crystals' measurements, r²SCAN's and HSE06's highest frequency was typically 2 or 3% off, more if soft. Our DFT code gives the force constants, or VASP the forces on displaced atoms, from which our own scripts take them. The scripts impose the crystal's symmetry and the acoustic sum rule, and find the modes.", "caveats": ["An imaginary frequency means that in r²SCAN+rVV10 the crystal would distort along that vibration."]}, "notes": ["Our DFT code calculated the vibrations at Γ from displacements in r²SCAN+rVV10, for the relaxed crystal."], "caution": "Some of these results are doubtful; see the notes after them.", "structure": {"cell": {"a": 6.33}, "sites": [["Sn", "4a", 0, 0, 0], ["Te", "4b", 0.5, 0.5, 0.5]], "relaxed_in": "r²SCAN+rVV10", "starting_structure": "a measured one from the Crystallography Open Database"}, "values": {"lowest_optical_vibration_at_Γ_in_cm⁻¹": -32, "highest_vibration_at_Γ_without_the_longitudinal_shift_in_cm⁻¹": -32}, "notes_on_the_results": {"notes": ["Optical vibrations at Γ in cm⁻¹: 32i (×3). Its kinetic energy is 52% Sn and 48% Te.", "An imaginary frequency means that in r²SCAN+rVV10 the crystal would distort along that vibration. Moving the atoms along the vibration at 32i cm⁻¹ would lower the space group to I4mm, R3m or Imm2, or further, depending on how its components are combined.", "With an imaginary vibration, no element's frequency in step with its copies is given, nor the root mean square of all."]}, "run_times": {"this_calculation": ["Our DFT code, r²SCAN+rVV10 finite-difference Γ-point phonons with their ground state (2 atoms, 15×15×15 k-mesh): 13 s on 16 vCPUs (Intel Xeon)."]}}